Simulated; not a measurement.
{"title": "SF₄ breaking its S–F bond, on bare rutile GeO₂(110)", "sort": "an etchant's dissociation", "process": "chemical etching, by neutral molecules or atoms in a vacuum, with no ions, light or solvent", "equation": "the surface + SF₄(g) → F (on 1 Ge) + SF₃ (on 1 O)", "notation": "A star marks an atom that is bound to the rest of the solid, a dot a dangling bond, and (g) one molecule or atom in the gas.", "surface": "bare rutile GeO₂(110).", "molecules": ["SF₄, sulfur tetrafluoride"], "series": [{"series": "A molecule breaks one of its bonds on a bare surface (the surface: bare rutile GeO₂(110))", "what_changes": "the etchant", "here": "SF₄"}, {"series": "A molecule breaks one of its bonds on a bare surface (the etchant: SF₄)", "what_changes": "the surface and its site", "here": "bare rutile GeO₂(110)"}], "method": {"slab": "The slab was cut from the bulk crystal, with 4 trilayers, of which the lowest 2 are held. Its back is bare and relaxed. For this record DFT relaxed all but the 72 held atoms of the slab's 144 (Ge₄₈O₉₆), in a periodic cell of 10.62 by 10.62 Å at 72° (1.07 nm²) that is 30 Å high. The cell's sides and the held atoms' places were set beforehand, with our DFT code, another plane-wave PAW code.", "dft": "Plane-wave PAW DFT in VASP 6.6.1, with a cutoff of 500 eV, the Γ point alone, Gaussian smearing of 0.01 eV and a dipole correction. Each gas is one molecule in a box, at the same cutoff. The PAW datasets are VASP's F_GW_new, Ge_d, O_GW_new and S_h, whose projectors are applied in real space on slabs. Structures were converged on r²SCAN+rVV10's own forces, to 0.03 eV/Å unless a doubt says otherwise, by our optimiser, in which a learned potential only chooses the next point. Each energy is then a single point from a fresh start, with its total moment held at a whole number. Where a closed shell on a slab had orbitals that polarise easily, or a narrow gap, a start with opposed moments was tried too, and a triplet if that won, if the gap was narrow or, in r²SCAN+rVV10, if one atom had filled and empty levels close together. A molecule with a small gap was tried at other total moments. Other methods began from r²SCAN+rVV10's moments, and on a slab kept an open shell's total. The lowest state is given, and that search can miss a lower one. The values in HSE06-D3(BJ), rev-vdW-DF2 and RPBE are such single points on r²SCAN+rVV10's structures, and not those methods' own minima or saddles. RPBE has no dispersion term, so can put a state that dispersion binds, as it does a large adsorbed molecule, far too high. Short launches in RPBE start each run, seed its spins, and print the charges of r²SCAN+rVV10's orbitals, which they then hold still. Their energies and forces, of which VASP can warn, aren't used. HSE06's exact exchange is on VASP's coarser grid (PRECFOCK = Fast), which by an estimate puts about 1% of such cases off by 0.02 to 0.05 eV, or over 10% of a small value.", "search": "Paths were searched with the potential PET-MAD (PET-MAD-S 1.6, learned from r²SCAN without spin), with D3(BJ) added. From 2 choices of reacting atoms it relaxed 80 poses with the bonds half made, tried to climb from 2 of them to saddles, and drove the bonds from 10 other starts, and found 5 paths, repeats included. One of the lowest paths was then tried in DFT. A lower path, or another reaction altogether, may exist. Any barrier between the gas and the path's start wasn't searched for in DFT. Beside those counts, a second search from 22 new starts, with another learned potential, offered DFT no further path. The lowest product was sought from poses of the whole gas, and then by 203 relaxations in another learned potential, with the fragments set down at random sites or as in like cases' products. DFT relaxed 2 of the forms that those searches gave. The times that are listed leave out those searches' runs on the potentials.", "zero_point_terms": "They are harmonic, from the vibrations of 14 atoms at and around the reacting bonds, with all the others held. DFT's are from central differences of 0.03 Å, which soften the turning of an X–H, so that a free H₂'s or HF's reads up to about 200i cm⁻¹. "}, "known_errors": ["This sort of step hasn't been checked against measurements. Where 17 saddles from the same search were set against experiments, mostly for small molecules on silicon and metals, r²SCAN+rVV10's energy from the gas was off by 0.38 eV on average (70% of their mean size), and too low in 16. These checks, and any counts of repeated searches, are from calculations in our DFT code, another code. The quickest 26 of 28 steps that were searched afresh in both codes had the same sort of outcome, though in one a search found only a part of the path. Their r²SCAN+rVV10 barriers and other energies differed by a mean 0.018 eV (under 2%), and by at most 0.05 eV but for two reaction energies (0.13 and 0.28 eV), whose searches probably found different products. The other 2 weren't compared.", "In a random 44 steps with a whole barrier, a harder search from another seed moved that by a mean 0.04 eV (3%), and lowered no highest saddle by over 0.05 eV, but in two it found only a barrier 0.3 or 0.5 eV (5 or 48%) higher. Of eight with a partial or stray path, it lowered one by 1.05 eV (75% of those barriers' mean). Of 11 with no barrier, it gave a saddle in one. ", "Energies are electronic ones, extrapolated to no smearing, with no zero-point, thermal or entropy terms and no spin–orbit coupling. They hold for this slab and coverage, and the slab's size wasn't varied for this case."], "doubts": ["Binding on this face changes with the number of layers. On the bare slab, split water is bound about 0.1 eV (7%) more weakly than with five or six."], "reacting_bonds": {"mechanism_searched": "One S–F bond parts. The halves were drawn towards open atoms of the surface, but are free to end anywhere, or to part further.", "site_and_mechanism": "with F drawn to Ge and S to O", "bonds_to_break": ["F148–S145"], "pairs_that_the_search_drew_together": ["Ge115–F148", "O139–S145"]}, "outcome": "No barrier was found along this path. DFT followed it downhill to the reacted state. It starts 0.32 eV below the reactants apart, with the gas's nearest atom 3.2 Å from one of the surface's.", "values": [{"quantity": "barrier from the path's start to its end", "definition": "No saddle was found, in r²SCAN+rVV10. The other methods didn't test that.", "eV": {"r²SCAN+rVV10": 0.0}}, {"quantity": "reaction energy", "definition": "The energy of the path's end less that of the reactants apart. It's negative where the step releases energy. The product is the minimum in which this path ends, and may not be the lowest.", "eV": {"r²SCAN+rVV10": -1.8, "HSE06-D3(BJ)": -1.61, "rev-vdW-DF2": -1.48, "RPBE": -0.51}, "agreement": "The slab's 3 methods with dispersion agree on the sign, and span 0.32 eV, or 18% of r²SCAN+rVV10's value. RPBE, without dispersion, has the same sign as r²SCAN+rVV10.", "zero_point_term_to_add_eV": {"r²SCAN+rVV10": 0.04}}], "notes": ["A separate search over sites and conformers found no product of this equation alone that lies more than 0.05 eV below this path's."], "states": {"about": "All of these are r²SCAN+rVV10's, unless a key names another method. An atom's number is its place in the cell, and a bonded neighbour is any atom within about 1.3 times the sum of the covalent radii, which at a saddle can be a mere contact. Energies count from the surface before the step, with any arriving gas far away. A slab's gap and edges are those of the whole thin slab at its k-points, surface states and underside included, so they aren't the material's own. Where a molecule has no bound empty level, its LUMO is a state of its box. The dipole is the whole cell's, and is positive where its positive end is on top. Bader's charges are from VASP's smooth valence density, in basins that critic2 found, and in tests lay up to 0.23 e from those of our DFT code (about 6% of Si's, and 10% of H's). ", "in_order": [{"state": "the surface before the step", "is": "a minimum", "bonded_neighbours_Å": {"Ge115": "O103 1.80, O138 1.87, O127 1.87, O132 1.87, O133 1.87", "O139": "Ge121 1.79, Ge126 1.79"}, "bader_charges_e": {"Ge115": 2.5, "O139": -1.21}, "gap_eV": {"r²SCAN+rVV10": 2.26, "HSE06-D3(BJ)": 3.49}, "band_edges_from_the_vacuum_eV": {"r²SCAN+rVV10": {"highest_filled": -8.29, "lowest_empty": -6.03}, "HSE06-D3(BJ)": {"highest_filled": -9.18, "lowest_empty": -5.68}}, "dipole_e_Å": -0.01}, {"state": "the arriving gas", "is": "a molecule of SF₄", "lengths_Å": {"F148–S145": 1.67}, "bonded_neighbours_Å": {"S145": "F146 1.56, F147 1.56, F148 1.67, F149 1.67", "F148": "S145 1.67"}, "bader_charges_e": {"S145": 2.6, "F148": -0.65}, "homo_lumo_gap_eV": {"r²SCAN+rVV10": 5.7, "HSE06-D3(BJ)": 7.05}}, {"state": "the path's start", "is": "no minimum, but the point from which DFT's free relaxation began, as the potential's search placed it", "energy_eV": -0.32, "lengths_Å": {"F148–S145": 1.7, "Ge115–F148": 3.7, "O139–S145": 3.37}}, {"state": "the path's end", "is": "a minimum", "energy_eV": -1.8, "lengths_Å": {"F148–S145": 2.47, "Ge115–F148": 1.79, "O139–S145": 1.99}, "bonded_neighbours_Å": {"Ge115": "F148 1.79, O132 1.88, O127 1.88, O133 1.90, O138 1.90, O103 1.96", "O139": "Ge126 1.88, Ge121 1.89, S145 1.99", "S145": "F147 1.54, F149 1.56, F146 1.61, O139 1.99", "F148": "Ge115 1.79"}, "bader_charges_e": {"Ge115": 2.6, "O139": -1.18, "S145": 2.57, "F148": -0.72, "sum over the atoms from the gas": -0.09}, "gap_eV": {"r²SCAN+rVV10": 2.32, "HSE06-D3(BJ)": 3.55}, "dipole_e_Å": 0.3}]}, "structures": {"about": "Positions in Å of the reacting groups and the atoms that hold them, with the vacuum along +z. The minima and saddles are r²SCAN+rVV10's. The slab is periodic in its plane, so two bonded atoms may be printed a cell apart.", "the path's start": "O103 8.80 2.52 14.69; Ge115 8.80 2.51 16.49; Ge121 11.78 0.84 16.88; Ge126 9.46 -0.85 16.88; O127 9.29 4.29 16.78; O132 6.96 2.61 16.78; O133 10.64 2.42 16.77; O138 8.32 0.74 16.78; O139 10.63 -0.01 17.95; S145 9.89 0.76 21.15; F146 9.15 1.53 22.29; F147 11.28 1.46 21.20; F148 9.39 2.01 20.10; F149 10.44 -0.30 22.30", "the path's end": "O103 8.79 2.52 14.75; Ge115 8.79 2.53 16.71; Ge121 11.81 0.89 16.78; Ge126 9.40 -0.86 16.74; O127 9.32 4.33 16.71; O132 6.91 2.60 16.70; O133 10.69 2.42 16.69; O138 8.29 0.69 16.68; O139 10.58 0.01 17.92; S145 9.69 0.46 19.65; F146 9.07 0.86 21.08; F147 10.84 1.46 19.84; F148 8.82 2.47 18.50; F149 10.40 -0.79 20.25"}, "run_times": ["search for the step's paths with the learned potential PET-MAD and D3(BJ) (149 atoms): 1,066 s on 16 vCPUs (AMD EPYC).", "starts for a second search with the learned potential PET-MAD and D3(BJ) (149 atoms): 342 s on 8 vCPUs (AMD EPYC).", "searches for saddles and their ends with a learned potential, and not DFT (149 atoms): 124 s on one shared H100.", "r²SCAN+rVV10 relaxation in VASP, with the learned potential PET-MAD choosing the steps, 3 runs (144 to 149 atoms): 967 to 2,644 s each on 32 vCPUs (AMD EPYC, Intel Xeon).", "r²SCAN+rVV10 single point in VASP, after a rough start in RPBE, 5 runs (144 to 149 atoms): 555 to 816 s each on 32 vCPUs (AMD EPYC, Intel Xeon).", "r²SCAN+rVV10 relaxation of a molecule in VASP, with the learned potential PET-MAD choosing the steps (5 atoms): 310 s on 8 vCPUs (AMD EPYC).", "r²SCAN+rVV10 single point of a molecule in VASP, after a rough start in RPBE (5 atoms): 101 s on 8 vCPUs (AMD EPYC).", "r²SCAN+rVV10 search for saddles and their ends in VASP, with the learned potential PET-MAD choosing the steps (149 atoms): 2,733 s on 32 vCPUs (AMD EPYC).", "rev-vdW-DF2 single point of a molecule in VASP, after a rough start in RPBE (5 atoms): 42 s on 8 vCPUs (AMD EPYC).", "RPBE single point of a molecule in VASP, after a rough start in RPBE (5 atoms): 24 s on 8 vCPUs (AMD EPYC).", "HSE06-D3(BJ) single point of a molecule in VASP, after a rough start in RPBE (5 atoms): 31 s on 8 vCPUs (AMD EPYC).", "rev-vdW-DF2 single point in VASP, after a rough start in RPBE, 2 runs (144 to 149 atoms): 534 to 679 s each on 16 vCPUs (AMD EPYC, Intel Xeon).", "RPBE single point in VASP, after a rough start in RPBE, 2 runs (144 to 149 atoms): 544 to 593 s each on 16 vCPUs (AMD EPYC, Intel Xeon).", "HSE06-D3(BJ) single point in VASP, after a rough start in RPBE, 2 runs (144 to 149 atoms): 900 to 1,587 s each on 32 vCPUs (AMD EPYC, Intel Xeon).", "r²SCAN+rVV10 force constants by finite differences in VASP, 2 runs (144 to 149 atoms): 9,015 to 28,008 s each on 32 vCPUs (AMD EPYC, Intel Xeon).", "r²SCAN+rVV10 force constants by finite differences in VASP (5 atoms): 965 s on 8 vCPUs (Intel Xeon)."]}